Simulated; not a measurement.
{"formula": "Sr2YCu2NiO7", "space_group": "Ima2", "property": "relaxed structure and formation energy", "method": {"name": "r²SCAN+U (U = 2.4 eV on Ni)", "program": "dft", "known_error": "On oxides and halides with a U in our tests, it missed measured formation enthalpies by 0.03 eV per atom and volumes by 1% on average. Its competing phases and elements may have used any of our builds. Put on one zero, their energies agreed within 0.13 meV per atom in nine of ten, but about one magnetic run in fifty ended in another state."}, "notes": ["A learned potential took the relaxation's first steps, and DFT finished it. No distortion of lower symmetry was looked for, except any that an order of spins or orbitals brings, so the crystal may be unstable against one.", "The hull is built from a list of measured and predicted phases of these elements, in the same method. Most of those were relaxed by a learned potential and then loosely by DFT, which in a few left the potential's cell as it was.", "The energies of the metals with a U, and of O₂, F₂ and Cl₂, each have a shift that is fitted to measured formation enthalpies.", "A label such as O1 counts that element's sites, in the structure's order.", "r²SCAN binds monovalent Cu in oxides too weakly against divalent Cu and the metal, by about 0.1 eV for each Cu atom in our test against measurement. So it makes Cu₂O unstable against CuO and Cu, though the real one is stable.", "r²SCAN+U can choose the wrong magnetic order, or give one to a crystal that really has none."], "caution": "Some of these results are doubtful; see the notes after them.", "structure": {"cell": {"a": 22.705, "b": 5.45, "c": 5.381}, "sites": [["Sr", "8c", 0.152, 0.0104, 0], ["Y", "4a", 0, 0, 0.0021], ["Cu", "8c", 0.0735, 0.5, 0.0026], ["Ni", "4b", 0.25, 0.5685, 0.9578], ["O", "4b", 0.25, 0.6193, 0.6116], ["O", "8c", 0.0621, 0.247, 0.2499], ["O", "8c", 0.0651, 0.7481, 0.2548], ["O", "8c", 0.1742, 0.0379, 0.5199]], "relaxed_in": "r²SCAN+U (U = 2.4 eV on Ni)", "before_relaxation": {"source": "a calculated one from the Alexandria database", "space_group": "Ima2", "cell": {"a": 23.007, "b": 5.51, "c": 5.419}, "sites": [["Sr", "8c", 0.1527, 0.0135, 0], ["Y", "4a", 0, 0, 0.0026], ["Cu", "8c", 0.0744, 0.5002, 0.0032], ["Ni", "4b", 0.25, 0.5723, 0.9597], ["O", "4b", 0.25, 0.6121, 0.6063], ["O", "8c", 0.0618, 0.2463, 0.2499], ["O", "8c", 0.0648, 0.7474, 0.256], ["O", "8c", 0.1752, 0.0396, 0.5241]]}}, "values": {"formation_energy_eV_per_atom": -2.171, "energy_above_hull_meV_per_atom": 60, "band_gap_eV": 0.42, "gap_is_direct": false, "least_direct_gap_eV": 0.83, "density_g_per_cm3": 5.61, "volume_Å3_per_atom": 12.81, "magnetic_order": "antiferromagnetic", "kind_of_order_is_decided_in_this_method": true, "net_moment_μB_per_formula_unit": 0.0, "dimensions_of_bonding": 3, "is_polar": true, "nearest_neighbours_Å": {"Ni–O": 1.85, "Cu–O": 1.92, "Y–O": 2.36, "Sr–O": 2.41}, "neighbours": {"Sr": "9 O at 2.41 to 3.03 Å", "Y": "8 O at 2.36 to 2.43 Å [YO₈ cube]", "Cu": "5 O (2 at 1.92, 2 at 1.93 and 1 at 2.30 Å) [CuO₅ square pyramid]", "Ni": "4 O (2 at 1.85, 1 at 1.88 and 1 at 1.89 Å) [NiO₄, with angles of 102, 103, 107 and 138°]", "O1": "2 Ni at 1.88 and 1.89 Å (124° apart) and 2 Sr at 2.41 Å", "O2 and O3": "2 Cu at 1.92 to 1.93 Å (165 to 169° apart), 2 Y at 2.36 to 2.43 Å and 2 Sr at 2.76 to 2.80 Å", "O4": "1 Ni at 1.85 Å, 1 Cu at 2.30 Å and 4 Sr at 2.51 to 3.03 Å"}, "shortest_distances_of_other_pairs_Å": {"Y–Cu": 3.16, "Sr–Cu": 3.21, "Sr–Ni": 3.29, "Cu–Cu": 3.34, "Ni–Ni": 3.34, "Sr–Y": 3.45, "Sr–Sr": 3.75, "Y–Y": 3.83}, "lowest_mixture_of_other_formulas": [{"formula": "Sr2CuO3", "space_group": "Immm", "share_of_atoms": 0.369, "formation_energy_eV_per_atom": -2.391, "structure_is_from": "the Materials Project"}, {"formula": "SrCu2O4", "space_group": "I4_1/a", "share_of_atoms": 0.215, "formation_energy_eV_per_atom": -1.552, "structure_is_by_analogy": true}, {"formula": "NiO", "space_group": "Fm-3m", "share_of_atoms": 0.154, "formation_energy_eV_per_atom": -1.234, "structure_is_from": "the Materials Project"}, {"formula": "Y2O3", "space_group": "Ia-3", "share_of_atoms": 0.154, "formation_energy_eV_per_atom": -3.96, "structure_is_from": "the Materials Project"}, {"formula": "YCu2O4", "space_group": "C2/c", "share_of_atoms": 0.108, "formation_energy_eV_per_atom": -1.995, "structure_is_from": "the Materials Project"}], "energy_above_that_mixture_meV_per_atom": 60}, "notes_on_the_results": {"notes": ["Through its 9 O, Sr shares faces with 4 Sr, 1 Y and 4 Cu, edges with 2 Ni, and corners with 5 Sr, 4 Y and 2 Ni. Through its 8 O, Y shares faces with 2 Sr, edges with 4 Y and 8 Cu, and corners with 8 Sr. Through its 5 O, Cu shares faces with 4 Sr, edges with 4 Y, and corners with 4 Cu (Cu–O–Cu 165 to 169°) and 1 Ni. Through its 4 O, Ni shares edges with 4 Sr, and corners with 4 Sr, 2 Cu and 2 Ni (Ni–O–Ni 124°).", "The formation energy is relative to fcc Sr (ferromagnetic in r²SCAN, unlike the real metal; the moments lower that metal by about 8 meV per Sr atom), hcp Y (ferromagnetic in r²SCAN, unlike the real metal; the moments lower that metal by about 40 meV per Y atom), fcc Cu, Ni's fitted energy and O₂'s fitted energy.", "No other structure of this formula was found to lie lower.", "Occupations of the d shells' natural orbitals, out of 1 for each spin, with U = 2.4 eV on Ni: Ni, majority 1.00 × 2, 0.99 × 2, 0.98 and minority 1.00 × 2, 0.51, 0.35, 0.27.", "The electrons with a U may settle in several states, and this is the lowest that a search found in this cell.", "The band gap is indirect, from a point near k = (0.07, 0.48, 0) to a point near k = (0.5, 0.5, 0.5). The least direct gap lies at a point near k = (0, 0.48, 0). Here k is in the reciprocal axes of the conventional cell.", "The crystal has moments on Cu, which has no U, and in our tests on such compounds the gap in r²SCAN+U was typically a third of HSE06's."]}, "run_times": {"relaxation_and_ground_state": ["The learned potential PET-OMat, first guess at the structure, which DFT may not use (26 atoms): 9 s on 4 vCPUs (AMD EPYC).", "r²SCAN+U single point, 5 runs (26 atoms): from 29 s (24 k-points, spin-polarised, light settings) to 48 s (25 k-points, spin-polarised) on 4 vCPUs (AMD EPYC), summing to 3.0 min.", "r²SCAN+U single point, 18 runs (spin-polarised): from 19 s (26 atoms, 72 k-points, light settings) to 72 s (26 atoms, 147 k-points) on 16 vCPUs (AMD EPYC), summing to 13 min.", "r²SCAN+U search for the lowest filling of the orbitals, 2 runs (26 atoms, 9 k-points, spin-polarised, light settings): 52 s to 3.2 min each on 4 vCPUs (AMD EPYC).", "r²SCAN+U relaxation, 3 runs (26 atoms, spin-polarised): from 55 s (64 k-points, 5 steps) to 69 s (147 k-points, 6 steps) on 16 vCPUs (AMD EPYC), summing to 3.1 min.", "r²SCAN+U single point, 7 runs (26 atoms, 72 k-points, spin-polarised, light settings): 71 s to 6.1 min each on 16 vCPUs (AMD EPYC), summing to 24 min.", "r²SCAN+U single point with band energies, 3 runs (26 atoms, 147 k-points, spin-polarised): from 79 s (bands at 38 k-points) to 2.6 min (bands at 155 k-points) on 16 vCPUs (AMD EPYC), summing to 5.4 min.", "Together these used 13 vCPU-hours."]}}